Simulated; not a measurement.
{"formula": "Tb5Ge3C", "space_group": "P6_3/mcm", "property": "Raman spectrum", "method": {"name": "harmonic modes at Γ, from force constants by perturbation theory in r²SCAN", "program": "Our DFT code, with our own scripts for the modes and their symmetries", "known_error": "In our tests on 8 metals, half of 23 measured Raman lines were met within 2.1%, but three were 13 to 15% off."}, "notes": ["The lines' areas aren't calculated.", "A negative frequency is an imaginary one.", "The k-points can move a metal's low modes far: in our tests a denser mesh raised one by half in one metal, and made a large imaginary one real in another.", "Our tests of these vibrations against measurement had no crystal with a partly filled 4f shell in the core.", "The remaining notes are on the crystal's structure and ground state.", "Tb is calculated as trivalent, with its 4f electrons held in the core, so their moment and levels are left out. Its PAW file is pslibrary's, regenerated with an added f projector that was set by agreement with VASP."], "caution": "Some of these results are doubtful; see the notes after them.", "structure": {"cell": {"a": 8.504, "c": 6.538}, "sites": [["Tb", "4d", "1/3", "2/3", 0], ["Tb", "6g", 0.2206, 0, 0.25], ["Ge", "6g", 0.5893, 0, 0.25], ["C", "2b", 0, 0, 0]], "relaxed_in": "r²SCAN", "starting_structure": "a calculated one from the Materials Project"}, "values": {"lines_allowed_by_symmetry": 10, "strongest_line_cm-1": null, "strongest_line_percent_of_area": null, "strongest_line_efficiency_1e-9_per_cm_per_sr": null, "total_efficiency_1e-9_per_cm_per_sr": null, "lines": [{"frequency_cm-1": -23, "symmetry": "E1g", "kinetic_energy_and_motion": "Tb 71%, Ge 29%"}, {"frequency_cm-1": 68, "symmetry": "E2g", "kinetic_energy_and_motion": "Tb 83%, Ge 17%"}, {"frequency_cm-1": 81, "symmetry": "E1g", "kinetic_energy_and_motion": "Tb 100%"}, {"frequency_cm-1": 97, "symmetry": "E2g", "kinetic_energy_and_motion": "Tb 92%"}, {"frequency_cm-1": 108, "symmetry": "E2g", "kinetic_energy_and_motion": "Tb 99%"}, {"frequency_cm-1": 125, "symmetry": "E1g", "kinetic_energy_and_motion": "Ge 71%, Tb 29%"}, {"frequency_cm-1": 138, "symmetry": "A1g", "kinetic_energy_and_motion": "Ge 86%"}, {"frequency_cm-1": 151, "symmetry": "E2g", "kinetic_energy_and_motion": "Ge 80%, Tb 20%"}, {"frequency_cm-1": 162, "symmetry": "E2g", "kinetic_energy_and_motion": "Ge 93%"}, {"frequency_cm-1": 175, "symmetry": "A1g", "kinetic_energy_and_motion": "Tb 86%"}], "optical_modes_by_where_symmetry_allows_them": {"Raman": "2A1g + 3E1g + 5E2g", "infrared": "3A2u + 5E1u", "neither Raman nor infrared": "3A2g + B1g + 4B1u + 2B2g + 2B2u + 4E2u"}}, "ground_state": {"method": "r²SCAN", "program": "our DFT code", "energy_above_hull_meV_per_atom": 32, "magnetic_order_without_4f_moments": "none"}, "notes_on_the_results": {"notes": ["In r²SCAN the crystal has no gap, so any laser would be in resonance.", "The lowest frequency is too near zero to tell whether the crystal would distort, since for such a vibration a real one under 48 cm⁻¹ can't be told from an imaginary one.", "Its harmonic spectrum, by frozen waves, has a mode of 25i cm⁻¹ at M, so the crystal may distort at 0 K, and all of this is for the undistorted structure."]}, "run_times": {"this_property": ["Our DFT code, r²SCAN DFPT Γ-point phonons with their ground state (18 atoms, 288 k-points): 12 min on 16 vCPUs (AMD EPYC)."]}}